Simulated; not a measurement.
{"formula": "CuNpF6", "space_group": "P-1", "property": "refractive index and optical absorption", "method": {"name": "r²SCAN by independent particles, moved to HSE06's gap, without excitons, local fields, phonons or spin–orbit coupling", "program": "dft", "known_error": "We have no test on magnets, and in our tests on 54 other crystals with direct gaps over 1.2 eV, it missed the refractive index measured below the gap by 3% on average."}, "notes": ["Spin–orbit coupling, which is left out, splits a partly filled f shell, and may change the gap and this spectrum markedly.", "The onsets share the error of HSE06's gap. We have no test on such magnets, and in our tests on four magnetic dioxides of actinides HSE06 missed the measured gap by 0.3 eV on average.", "Coordinates of k are in the reciprocal axes of the conventional cell.", "The remaining notes are on the crystal's structure and ground state.", "A partly filled 5f shell has several states in r²SCAN, and a calculation can end in one that is up to 0.1 eV per atom above the lowest, with another gap and another ranking of the magnetic orders. An order of the 5f electrons can distort a crystal far more here than it really does: in our tests it strained a cubic one by 3.5%.", "The ground state's moments on neptunium are the spins alone, without the orbital moments that spin–orbit coupling brings. The real moments on neptunium, and their order, may be quite different, or they may vanish.", "r²SCAN puts the filled 5f levels of neptunium too high and the empty ones too low, so the real gap may be much wider than r²SCAN's, as it was by 1.5 to 2 eV in our tests of three dioxides.", "With spin–orbit coupling a gap in r²SCAN is usually too narrow, so it needn't be nearer the real one than the gap without.", "r²SCAN can choose the wrong magnetic order, or give one to a crystal that really has none."], "caution": "Some of these results are doubtful; see the notes after them.", "values": {"refractive_index_at_long_wavelengths": 1.59, "electronic_permittivity": 2.53, "refractive_index_at_589_nm": 1.62, "refractive_index_at_589_nm_by_polarisation": {"at 46° from a": 1.57, "at 17° from b": 1.64, "at 11° from c": 1.66}, "birefringence_at_long_wavelengths": 0.06, "birefringence_at_589_nm": 0.084, "abbe_number": 21, "onset_of_direct_absorption_at_1_per_μm_eV": 3.71, "onset_above_band_gap_eV": 0.04, "onset_of_direct_absorption_at_10_per_μm_eV": 3.79, "direct_absorption_at_589_nm_per_μm": 0, "efficiency_of_an_ideal_solar_cell_0.5_μm_thick_by_direct_absorption_percent": 0.5}, "structure": {"cell": {"a": 5.15, "b": 5.224, "c": 5.659, "alpha": 89.79, "beta": 64.18, "gamma": 63}, "sites": [["Cu", "1a", 0, 0, 0], ["Np", "1g", 0, 0.5, 0.5], ["F", "2i", 0.1287, 0.0995, 0.2421], ["F", "2i", 0.1463, 0.2304, 0.7677], ["F", "2i", 0.4995, 0.3999, 0.2561]], "relaxed_in": "r²SCAN", "starting_structure": "a calculated one from the Open Quantum Materials Database"}, "ground_state": {"method": "r²SCAN", "program": "dft", "energy_above_hull_meV_per_atom": 50, "magnetic_order": "ferrimagnetic"}, "notes_on_the_results": {"notes": ["Every transition is moved up by 2.86 eV, which makes the least direct gap 3.71 eV, as in HSE06. The band gap in HSE06 is 3.67 eV, and without phonons nothing is absorbed between the two.", "The transition across r²SCAN's least direct gap, at a point near k = (0.33, 0.01, 0.09), is weak: its Kane energy 2|p|²/m is 0.03 eV, as a mean over polarisations. No transition at that point up to 3.0 eV higher has a mean Kane energy of 1 eV. But absorption is strong just above that gap, so the transition across the least direct gap doesn't describe the edge.", "Some polarisation reaches 1 per μm at 3.71 eV, and at 3.84 eV all of them do, a spread of 0.13 eV. The first polarisation lies at 3° from b and the last perpendicular to the bc plane, 89° apart.", "Up to 11 eV, the mean ε₂, smoothed by 0.1 eV, has 6 peaks, of which the lowest in energy and the most prominent are 2.4 at 4.0 eV, 0.71 at 5.7 eV, 0.36 at 6.5 eV and 2.2 at 9.5 eV.", "The shift exceeds the gap that it corrects, so the strength of the absorption near the edge is uncertain. Where that absorption is strong, the index is uncertain too, even at long wavelengths. In a magnet one shift for all transitions is crude, and those within an ion's own shell, which colour many such crystals, are missing. With Np, spin–orbit coupling could lower the edge by anything from almost nothing to about 1.2 eV, and no value from this spectrum is corrected for that. If p, d or f levels of Np form a band edge, spin–orbit coupling mixes them, which can brighten a weak or forbidden transition, though not one that parity forbids, and can shrink the spread between polarisations. r²SCAN misplaces the f levels of Np, so the transitions from or to them are unreliable.", "The remaining notes are on the crystal's structure and ground state.", "The crystal's relaxation began in space group R-3 with 8 atoms in the primitive cell, and didn't keep that symmetry."]}, "run_times": {"this_property": ["HSE06 single point with band energies, 2 runs (8 atoms, 4×4×4 k-mesh, bands at 2 k-points, spin-polarised): 1.9 to 2.4 min each on 16 vCPUs (AMD EPYC).", "PBEsol+U single point, 2 runs (8 atoms, 3×3×3 k-mesh, spin-polarised): 6 to 39 s each on 4 vCPUs (AMD EPYC).", "PBEsol+U search for the lowest filling of the orbitals (8 atoms, 3×3×3 k-mesh, spin-polarised, light settings): 27 s on 4 vCPUs (AMD EPYC).", "r²SCAN single point with independent-particle optics, 2 runs (8 atoms, 294 k-points, spin-polarised): 46 s (1 k-point for the optics, 24 empty bands) and 2.3 min (38 empty bands, k·p interpolation between the k-points) on 16 vCPUs (AMD EPYC).", "Together these used 2.0 vCPU-hours."]}}